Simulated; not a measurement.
{"formula": "Ni2Al2Si", "space_group": "Pmmn", "property": "plasma frequency and Fermi velocity", "method": {"name": "r²SCAN", "program": "The DFT code and BoltzTraP2 26.3.1", "known_error": "In our tests on 28 metals, its plasma frequencies missed the measured ones by 13% in the median and were mostly too high, most of all in the magnets Fe and FeSn, at 1.7 and 2.6 times the measured."}, "notes": ["BoltzTraP2 interpolated the bands from 4896 irreducible k-points. The sums over the Fermi surface are at 300 K, without spin–orbit coupling. The plasma frequency is Drude's, unscreened. All electrons are taken to have one mean free path λ, which isn't calculated. Correlations that make electrons heavier are left out."], "values": {"plasma_frequency_eV": 5.81, "rms_fermi_velocity_1e5_m_per_s": 7.4, "resistivity_times_mean_free_path_1e-16_ohm_m2": 11.4, "lowest_plasma_frequency_eV": 4.28, "highest_plasma_frequency_eV": 6.59, "resistivity_times_mean_free_path_along_best_axis_1e-16_ohm_m2": 8.96, "resistivity_times_mean_free_path_along_worst_axis_1e-16_ohm_m2": 20.7}, "structure": {"origin_choice": 2, "cell": {"a": 3.907, "b": 3.992, "c": 8.348}, "sites": [["Ni", "2a", 0.25, 0.25, 0.0064], ["Ni", "2a", 0.25, 0.25, 0.3237], ["Al", "2b", 0.25, 0.75, 0.1765], ["Al", "2b", 0.25, 0.75, 0.5037], ["Si", "2b", 0.25, 0.75, 0.8289]], "relaxed_in": "r²SCAN", "starting_structure": "a calculated one from the Alexandria database"}, "ground_state": {"method": "r²SCAN", "program": "dft", "energy_above_hull_meV_per_atom": 57, "magnetic_order": "none"}, "notes_on_the_results": {"notes": ["The plasma frequency is 6.59 eV along a, 6.27 along b and 4.28 along c, with a root mean square of 5.81. On their own k-mesh, these sums have 0.31 states per eV and atom at the Fermi level.", "The resistivity times λ is 8.96 × 10⁻¹⁶ Ω m² along a, 9.68 along b and 20.7 along c, with a harmonic mean of 11.4.", "The remaining notes are on the crystal's structure and ground state.", "The crystal lies 57 meV per atom above another structure of this formula, one from our own calculations in space group P3m1."]}, "run_times": {"this_property": ["r²SCAN single point with band energies, 13 runs (10 atoms, 360 k-points): from 7 s (bands at 320 k-points) to 36 s (bands at 1,224 k-points) on 16 vCPUs, summing to 3.2 min.", "BoltzTraP2, band interpolation and Boltzmann transport, 4 runs (10 atoms, 6 bands): from 9 s (115 irreducible k-points) to 20 s (1,728 irreducible k-points) on 4 vCPUs (Intel Xeon), summing to 49 s.", "BoltzTraP2, band interpolation and Boltzmann transport (10 atoms, 6 bands, 4,896 irreducible k-points): 76 s on 32 vCPUs (Intel Xeon).", "Together these used 96 vCPU-minutes."]}}